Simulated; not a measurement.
{"formula": "Zr2PS2", "space_group": "R-3m", "property": "one free layer's structure and bands, and the energy to peel it off the crystal", "method": {"name": "r²SCAN+rVV10", "program": "dft", "known_error": "In our tests its exfoliation energies lay within the wide scatter of measurements for three crystals and 35% under the one measurement for a fourth, and of gapless layers only graphene has been compared, whose work function it put 0.3 eV too low."}, "notes": ["The layer's values leave out spin–orbit coupling.", "The shortest contact between the crystal's layers is S–S.", "The layer was relaxed with about 14 Å of vacuum between its images, keeping its symmetry, and wasn't tested for distortions or unstable vibrations. Its cell is converged to about 0.3% by its stress, with any steps made between relaxations in fixed cells.", "The space group and the ground state are the bulk crystal's, as are the sizes of the errors in the later notes, though their warnings about the method hold for the layer too."], "structure": {"free_layer": {"layer_group_in_its_standard_setting": "p-3m1", "cell": {"a": 3.679, "b": 3.679, "gamma": 120.0}, "columns": ["element", "x", "y", "height_Å"], "atoms": [["Zr", 0.6667, 0.3333, -1.568], ["Zr", 0.3333, 0.6667, 1.568], ["P", 0.0, 0.0, 0.0], ["S", 0.3333, 0.6667, -3.008], ["S", 0.6667, 0.3333, 3.008]], "relaxed_in": "r²SCAN+rVV10"}, "bulk_crystal": {"cell": {"a": 3.679, "c": 26.827}, "sites": [["Zr", "6c", 0, 0, 0.3917], ["P", "3a", 0, 0, 0], ["S", "6c", 0, 0, 0.2212]], "relaxed_in": "r²SCAN+rVV10", "starting_structure": "a calculated one, made by putting other elements into a structure from the Materials Project or the Crystallography Open Database and relaxing it with the learned potential PET-OMat"}}, "values": {"exfoliation_energy_meV_per_Å2": 20.8, "exfoliation_energy_meV_per_atom": 49, "layer_band_gap_eV": 0.0, "layer_states_at_fermi_level_per_eV_per_atom": 0.33, "layer_work_function_eV": 5.58, "layer_magnetic_order": "none", "layer_thickness_between_outermost_nuclei_Å": 6.02, "layer_strain_when_freed_percent": 0.0, "layer_spacing_in_the_crystal_Å": 8.94, "shortest_contact_between_layers_Å": 3.62}, "ground_state": {"method": "r²SCAN+rVV10", "program": "dft", "energy_above_hull_meV_per_atom": 36, "magnetic_order": "none"}, "run_times": {"this_property": ["r²SCAN+rVV10 single point, 8 runs (5 atoms): from 9 s (225 k-points, cell with vacuum) to 33 s (1,800 k-points) on 4 vCPUs (AMD EPYC), summing to 2.4 min.", "r²SCAN+rVV10 single point (5 atoms, 1,800 k-points): 15 s on 16 vCPUs (AMD EPYC).", "r²SCAN+rVV10 relaxation in a fixed cell, 2 runs (5 atoms, 225 k-points, cell with vacuum, 4 steps): 8 to 9 s each on 16 vCPUs (AMD EPYC).", "r²SCAN+rVV10 single point with band energies (5 atoms, 225 k-points, bands at 115 k-points, cell with vacuum): 8 s on 16 vCPUs (AMD EPYC).", "Together these used 20 vCPU-minutes."]}}